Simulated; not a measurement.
{"formula": "HfS2", "space_group": "P6_3/mmc", "property": "point defect", "of": {"defect": "N on S's site"}, "method": {"name": "r²SCAN+rVV10 supercell at one k-point, searched from several starting structures in PBEsol, corrected for its size, and set against HSE06's band edges", "program": "VASP 6.6.1, with our DFT code for the band edges and the permittivity, and pydefect 0.10.1 for the correction", "known_error": "Twenty-four acceptors' levels were 0.26 eV from measured ones on average, and mostly too deep, and localised holes were up to 0.8 eV too deep; formation energies were 0.5 eV off for Schottky and Frenkel pairs, nearly all in halides, and a like calculation of neutral oxygen vacancies was 0.8 eV off."}, "notes": ["Charges from +1 to −1 were calculated, in a supercell of 54 atoms whose images lie 10.9 Å apart. There, at one mean-value k-point, away from Γ, VASP relaxed ten defect structures with PBEsol, and then, with r²SCAN+rVV10, the best at each charge that the defect held. A relaxation stops, often at its first step in the second functional, once it is predicted to gain under 4 meV more in the first or 8 meV in the second, and that gain is counted. One that runs out of steps may have up to 50 meV left. The size correction (after Kumagai and Oba) uses a static permittivity of 4 to 32 by axis.", "N₂ is taken as no richer than at 1000 K and 1 bar, and all else is at 0 K.", "Only the nearest neighbours are listed, so longer bonds may be left out.", "The remaining notes are on the crystal's structure and ground state.", "The gap in r²SCAN+rVV10 is typically 20 to 30% too narrow, by our tests."], "caution": "Some of these results are doubtful; see the notes after them.", "structure": {"cell": {"a": 3.63, "c": 12.9}, "sites": [["Hf", "2a", 0, 0, 0], ["S", "4f", "1/3", "2/3", 0.1114]], "relaxed_in": "r²SCAN+rVV10", "starting_structure": "a calculated one from the Alexandria database"}, "values": {"host_band_gap_eV": 1.88, "stable_charges": [0, -1], "further_charges_may_be_stable": true, "transition_levels": [{"charges": "0/-1", "above_valence_band_eV": 0.11, "below_conduction_band_eV": 1.77}], "formation_energy_with_fermi_level_at_valence_band_top_eV": {"+1": 2.17, "0": 2.06, "-1": 2.17}, "formation_energy_with_fermi_level_in_mid_gap_eV": 1.23, "growth_for_these_energies": {"favours_the_defect": "most", "chemical_potentials_from_elements_at_0_K_eV": {"N": -1.03, "S": -0.82}, "in_equilibrium_with": ["N₂ gas at 1000 K and 1 bar", "solid Hf₂N₂S (structure by analogy)"]}, "unpaired_electrons": {"0": 1, "-1": 0}}, "ground_state": {"method": "r²SCAN+rVV10", "program": "our DFT code", "energy_above_hull_meV_per_atom": 26, "magnetic_order": "none"}, "notes_on_the_results": {"notes": ["Aligned by the mean electrostatic potential, HSE06's valence-band top lies 0.31 eV below r²SCAN+rVV10's, and its conduction-band bottom 0.19 eV above r²SCAN+rVV10's, whose gap is 1.37 eV with the supercell's settings. These values leave out spin–orbit coupling, which narrows the ground state's gap by 0.03 eV. Unless it is said below, a deep level stays put while those edges move, so its depth changes by that edge's shift.", "At the level (0/−1) the hole is localised on and around one S (one with 3 Hf neighbours), though it is at the point of spreading. Its energy is taken from the orbital that it empties, in the distorted cell with that orbital filled, since r²SCAN would spread it out, and moves with the valence-band top from r²SCAN to HSE06. In our tests holes that spread this far over their neighbours came out 0.2 to 0.3 eV too deep in a cell of the usual size. So this acceptor may really be shallow. It isn't known whether the defect can turn positive, since no starting structure put a second hole into the first one's distortion.", "At a charge of −1, it has 3 Hf at 2.04 Å, where S had 3 Hf at 2.54 Å, and lies 0.6 Å off the site. At a charge of 0 the defect has the localised hole. 22% of its orbital is on one S, with 27% in all on three more S nearby. The first S's 3 bonds to Hf, of 2.53 to 2.57 Å, lengthen by between 0.00 and 0.04 Å.", "At a charge of +1 it or the atoms near it can rearrange, but the best such structure that was found misses being stable by 0.11 eV where it comes nearest: it has 1 S at 1.86 Å and 3 Hf at 2.10 to 2.46 Å, where S had 3 Hf at 2.54 Å, and lies 1.4 Å off the site.", "These further numbers aren't settled. The distortion that traps the hole costs 0.43 eV, so that its light would peak at 1.34 eV.", "The remaining notes are on the crystal's structure and ground state.", "The crystal lies 26 meV per atom above another structure of this formula, in space group P-3m1."]}, "run_times": {"this_property": ["Our DFT code, r²SCAN single point, 2 runs (6 atoms): 3 s (98 k-points) and 3 s (300 k-points) on 4 vCPUs (AMD EPYC).", "Our DFT code, r²SCAN single point with band energies, 3 runs (6 atoms): from 4 s (98 k-points, bands at 35 k-points) to 8 s (192 k-points, bands at 4 k-points) on 4 vCPUs (AMD EPYC), summing to 17 s.", "Our DFT code, HSE06 single point with band energies (6 atoms, 192 k-points, bands at 1 k-point): 39 s on 16 vCPUs (AMD EPYC).", "Our DFT code, r²SCAN DFPT Γ-point phonons, permittivity and Born charges with their ground state (6 atoms, 192 k-points, 576-point k-mesh for the density and further k-points of its own for the field's response): 39 s on 16 vCPUs (AMD EPYC).", "pydefect, finite-size charge corrections, 16 runs: 2 to 3 s each on 4 vCPUs, summing to 35 s.", "Its runs, timed or not, include those on the perfect crystal, and any on an element, but not those behind its hull of competing phases."]}}